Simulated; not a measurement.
{"molecule": "TaF4(NiPr2)", "what": "How (diisopropylamido)tetrafluorotantalum ionises, takes up an electron and breaks into ions, in the gas", "formula": "C6H14F4NTa", "ligands": {"NiPr2": "diisopropylamido"}, "about": "Each species is calculated as one molecule in vacuum, in its lowest form found. Molecules are chosen to fill series, and some have never been made.", "series": ["The ions of TaF4X, in the gas", "Ions by the loss of F from TaF4X, in the gas", "Ions by the loss of X from TaF4X, in the gas"], "method": {"program": "PySCF 2.15.1, with density fitting. Our own code converges most of its orbitals, by direct minimisation, moves the atoms, and does some of its sums in a faster order.", "structures": "Relaxed in ωB97X-D3(BJ) and def2-TZVP (def2-SVP on C and H past 12 atoms), with core potentials beyond Kr, and with diffuse s and p functions for an anion. Differences of its forces gave the harmonic vibrations. Hirshfeld's charges and spins rest on spherical, spin-restricted Hartree–Fock atoms in their ground configurations, with fractional fillings.", "search": "A neutral's shapes, conformers and spins were searched with the learned potential OrbMol-v2, and then with DFT. Each ion was relaxed in its likely spins, first in def2-SVP, from the neutral's structure, from forms that the potential proposed and, with up to 8 atoms, from stretched and bent ones. NiPr2⁺ also started with a hydrogen moved on to the radical's N, O or S. An ion is given in the lowest form that any start reached, even if its bonds changed. Other isomers weren't searched for, and may lie lower.", "energies": "Differences of single points on those structures, with all electrons and scalar relativity (X2C), in x2c-TZVPPall with diffuse s, p and d functions (on H, x2c-TZVPall with a diffuse s). Each electronic state is the lowest found in ωB97X-D3(BJ), and the other methods start from it. Open shells are unrestricted, and so is a singlet where that was found to lower it. The main method is ωB97M-V, whose VV10 term is added after convergence, and B2GP-PLYP is a double hybrid. Each species has the spin that is lowest in ωB97M-V, unless all three other functionals put another lower. PBE0, and r²SCAN more so, tend to spread a hole or an extra electron too widely, which makes such ions too stable. An anion counts only if it holds its electron, in ωB97M-V and at its own structure, since the energy of one that doesn't depends on the basis.", "shared_terms": "Every method's value includes the same spin–orbit shift, from two-component X2C with Boettger's screening, in a split-valence basis, with 30% exact and 70% non-collinear Slater exchange, whose spin part is scaled where a transition metal's spin would otherwise change. In tests that scaling itself lowered a state by up to 0.14 eV (2% of an ionisation energy), and which states had it isn't recorded. The shift can also miss much of a degenerate level's lowering, which matters most in small radicals of heavy metals. Adiabatic values and thresholds are for 0 K, with the same unscaled zero-point energies. Vertical ones have none. An affinity is positive where the anion lies below the neutral.", "neutrals_whose_search_was_refined_in_PBE0-D3(BJ)_in_dft": ["TaF4(NiPr2)", "TaF4", "NiPr2"]}, "checks_against_measurements": ["On 24 measured vertical ionisation energies of transition metals' compounds (d⁰ and d¹⁰ halides and oxides, metallocenes and two carbonyls), ωB97M-V is off by a mean of 0.22 eV (2.3%), which passes the limit of 5% that was set beforehand, as do its trends. It had no case like this one, so this counts as unchecked.", "On 23 measured adiabatic ionisation energies of transition metals' compounds (small oxides, carbonyls, Cp compounds and three monofluorides), ωB97M-V is off by a mean of 0.22 eV (2.9%), which passes the limit of 5% that was set beforehand, as do its trends. It had no case like this one, so this counts as unchecked.", "On 36 measured adiabatic electron affinities of transition metals' compounds (mostly oxides and carbonyls, with only two halides), ωB97M-V is off by a mean of 0.20 eV (9.8%), which passes the limit of 12% that was set beforehand, as do its trends. It had no case like this one, so this counts as unchecked.", "On 14 measured vertical detachment energies (two thirds of them of metal halides' closed-shell anions), ωB97M-V is off by a mean of 0.13 eV (2.7%), but that is too few to judge. It gave no value for 1 more. Its mean signed error is -2.0%, and its largest is 0.22 eV. Its differences between related molecules are 17% off, and 5 of the 5 that are clearly not zero have the right sign. The other methods' mean errors are PBE0-D3(BJ) 11.1% on 14, r²SCAN-D4 15.0% on 14, B2GP-PLYP-D3(BJ) 5.4% on 14, CCSD(T) 1.2% on 14.", "On 16 measured thresholds of dissociative ionisation (of halomethanes, three hydrides and three carbonyls), ωB97M-V is off by a mean of 0.25 eV (2.1%), which passes the limit of 3% that was set beforehand, as do its trends. It had no case like this one, so this counts as unchecked.", "Vertical affinities and the other thresholds have no check of their own."], "check_of_the_search": "120 of these molecules, of up to 25 atoms, were drawn at random and calculated again from other starts, with twice the search. Of 63 main-group ones, 59 kept their ionisation energies and adiabatic affinity within 0.05 eV (about 0.5% of an ionisation energy), and in 1 a value changed by over 0.2 eV or only one search found the ion. Of 57 with a transition metal, 54 kept their ionisation energies and adiabatic affinity within 0.05 eV (about 0.5% of an ionisation energy), and in none a value changed by over 0.2 eV or only one search found the ion.", "check_in_a_second_code": "Psi4 1.11 repeated ωB97M-V's single points for 56 small molecules drawn at random, from its own first guess and with no search for the electronic state. Of 99 adiabatic ionisation energies and affinities, 88 agree within 0.02 eV (about 0.2% of an ionisation energy, or 1% of an affinity), and 9 differ by over 0.1 eV. In 8 of those Psi4's total energies are the higher, as they would be if it stopped in a higher state. The median difference is 0.3 meV. ", "ionisation": {"vertical_ionisation_energy": {"eV": {"ωB97M-V": 9.52, "PBE0-D3(BJ)": 9.33, "r²SCAN-D4": 9.15, "B2GP-PLYP-D3(BJ)": 9.57}, "agreement": "They agree on its sign, and span 0.42 eV (4% of ωB97M-V's).", "of_which_eV": {"spin–orbit": 0.0}}, "adiabatic_ionisation_energy": {"eV": {"ωB97M-V": 8.42, "PBE0-D3(BJ)": 8.28, "r²SCAN-D4": 8.16, "B2GP-PLYP-D3(BJ)": 8.5}, "agreement": "They agree on its sign, and span 0.34 eV (4% of ωB97M-V's).", "of_which_eV": {"zero-point": -0.03, "spin–orbit": 0.0}}, "the_ion's_relaxation_from_the_neutral's_structure_in_ωB97M-V_eV": -1.07, "the_orbital_that_is_emptied_in_ωB97M-V": {"percent_on": {"N 2p": 60, "C 2p": 18, "Ta 5d": 10, "F 2p": 6}, "rms_radius_Å": 1.7, "without_that_electron_it_is_a": "doublet"}}, "attachment": {"vertical_electron_affinity": {"eV": {"ωB97M-V": 0.1, "PBE0-D3(BJ)": 0.22, "r²SCAN-D4": 0.26, "B2GP-PLYP-D3(BJ)": -0.08}, "agreement": "They disagree on its sign, and span 0.34 eV (340% of ωB97M-V's).", "of_which_eV": {"spin–orbit": 0.04}}, "adiabatic_electron_affinity": {"eV": {"ωB97M-V": 0.81, "PBE0-D3(BJ)": 0.66, "r²SCAN-D4": 0.52, "B2GP-PLYP-D3(BJ)": 0.63}, "agreement": "They agree on its sign, and span 0.29 eV (36% of ωB97M-V's).", "of_which_eV": {"zero-point": 0.07, "spin–orbit": 0.0}}, "anion's_vertical_detachment_energy": {"eV": {"ωB97M-V": 1.56, "PBE0-D3(BJ)": 1.44, "r²SCAN-D4": 1.26, "B2GP-PLYP-D3(BJ)": 1.33}, "agreement": "They agree on its sign, and span 0.30 eV (19% of ωB97M-V's).", "of_which_eV": {"spin–orbit": 0.03}}, "the_ion's_relaxation_from_the_neutral's_structure_in_ωB97M-V_eV": -0.68, "the_extra_electron's_orbital_in_the_relaxed_anion_in_ωB97M-V": {"percent_on": {"Ta 5d": 74, "F 2p": 13, "beyond the free atoms' filled and partly filled shells": 7}, "rms_radius_Å": 1.5, "without_that_electron_it_is_a": "singlet"}}, "breaking": {"a_threshold_is": "The least energy that an electron has to bring, for two parts at rest in their lowest forms. An ion can appear later than that, since no barrier or rate of breaking is calculated, and attachment happens only at the molecule's resonances, which aren't calculated either. A negative threshold means that the step gives out energy. To break a bond into neutrals or an ion pair, an electron usually has to excite the molecule first, which can take several eV more than the energy given. Only the breaks that are listed were calculated, and another, such as one within a ligand or the loss of H2 or HX, may need less.", "breaks": [{"parts": [{"species": "TaF3(NiPr2)", "name": "(diisopropylamido)trifluorotantalum", "spins": {"TaF3(NiPr2)": "doublet", "TaF3(NiPr2)⁺": "singlet", "TaF3(NiPr2)⁻": "singlet"}, "in_ωB97M-V_eV": {"adiabatic ionisation energy": 6.12, "adiabatic electron affinity, to TaF3(NiPr2)⁻ (rearranged)": 1.12}, "notes": ["TaF3(NiPr2) has 1 further Ta–H contact at a bonding distance (2.29 Å).", "TaF3(NiPr2)⁻ has 1 stretched or broken Ta–H bond (2.91 Å).", "In the search's def2-SVP, the lowest form with the neutral's bonds is a singlet 0.1 eV higher, which may not be a minimum."]}, {"species": "F", "name": "fluorine atom", "spins": {"F": "doublet", "F⁺": "triplet", "F⁻": "singlet"}, "in_ωB97M-V_eV": {"adiabatic ionisation energy": 17.43, "adiabatic electron affinity": 3.34}}], "thresholds": [{"bond dissociation energy at 0 K": "TaF4(NiPr2) → TaF3(NiPr2) + F", "eV": {"ωB97M-V": 6.01, "PBE0-D3(BJ)": 5.86, "r²SCAN-D4": 6.09, "B2GP-PLYP-D3(BJ)": 6.07}, "agreement": "They agree on its sign, and span 0.23 eV (4% of ωB97M-V's).", "of_which_eV": {"zero-point": -0.1, "spin–orbit": 0.0}}, {"dissociative ionisation": "e⁻ + TaF4(NiPr2) → TaF3(NiPr2)⁺ + F + 2 e⁻", "eV": {"ωB97M-V": 12.13, "PBE0-D3(BJ)": 11.92, "r²SCAN-D4": 12.09, "B2GP-PLYP-D3(BJ)": 12.04}, "agreement": "They agree on its sign, and span 0.21 eV (2% of ωB97M-V's).", "of_which_eV": {"zero-point": -0.07, "spin–orbit": -0.02}, "dissociation_energy_of_TaF4(NiPr2)⁺_into_these_in_ωB97M-V_eV": 3.7}, {"dissociative ionisation": "e⁻ + TaF4(NiPr2) → TaF3(NiPr2) + F⁺ + 2 e⁻", "eV": {"ωB97M-V": 23.44, "PBE0-D3(BJ)": 23.29, "r²SCAN-D4": 23.62, "B2GP-PLYP-D3(BJ)": 23.44}, "agreement": "They agree on its sign, and span 0.33 eV (1% of ωB97M-V's).", "of_which_eV": {"zero-point": -0.1, "spin–orbit": 0.0}, "dissociation_energy_of_TaF4(NiPr2)⁺_into_these_in_ωB97M-V_eV": 15.01}, {"dissociative attachment": "e⁻ + TaF4(NiPr2) → TaF3(NiPr2)⁻ (rearranged) + F", "eV": {"ωB97M-V": 4.89, "PBE0-D3(BJ)": 5.04, "r²SCAN-D4": 5.27, "B2GP-PLYP-D3(BJ)": 5.03}, "agreement": "They agree on its sign, and span 0.38 eV (8% of ωB97M-V's).", "of_which_eV": {"zero-point": -0.12, "spin–orbit": 0.01}, "dissociation_energy_of_TaF4(NiPr2)⁻_into_these_in_ωB97M-V_eV": 5.7}, {"dissociative attachment": "e⁻ + TaF4(NiPr2) → TaF3(NiPr2) + F⁻", "eV": {"ωB97M-V": 2.67, "PBE0-D3(BJ)": 2.64, "r²SCAN-D4": 2.8, "B2GP-PLYP-D3(BJ)": 2.72}, "agreement": "They agree on its sign, and span 0.16 eV (6% of ωB97M-V's).", "of_which_eV": {"zero-point": -0.1, "spin–orbit": 0.0}, "dissociation_energy_of_TaF4(NiPr2)⁻_into_these_in_ωB97M-V_eV": 3.48}, {"ion pair": "e⁻ + TaF4(NiPr2) → TaF3(NiPr2)⁺ + F⁻ + e⁻", "eV": {"ωB97M-V": 8.79, "PBE0-D3(BJ)": 8.7, "r²SCAN-D4": 8.8, "B2GP-PLYP-D3(BJ)": 8.69}, "agreement": "They agree on its sign, and span 0.11 eV (1% of ωB97M-V's).", "of_which_eV": {"zero-point": -0.07, "spin–orbit": -0.02}}]}, {"parts": [{"species": "TaF4", "name": "tantalum tetrafluoride", "spins": {"TaF4": "doublet"}, "notes": ["Its ions weren't calculated here."]}, {"species": "NiPr2", "name": "diisopropylaminyl radical", "spins": {"NiPr2": "doublet", "NiPr2⁺": "singlet", "NiPr2⁻": "singlet"}, "in_ωB97M-V_eV": {"adiabatic ionisation energy, to NiPr2⁺ (rearranged)": 4.59, "adiabatic electron affinity": 0.74}, "notes": ["NiPr2⁺ has 1 stretched or broken C–H bond (1.97 Å) and 1 new N–H contact at a bonding distance (1.02 Å).", "In the search's def2-SVP, the lowest form with the neutral's bonds is a triplet 3.8 eV higher, which may not be a minimum."]}], "thresholds": [{"bond dissociation energy at 0 K": "TaF4(NiPr2) → TaF4 + NiPr2", "eV": {"ωB97M-V": 3.78, "PBE0-D3(BJ)": 3.69, "r²SCAN-D4": 3.65, "B2GP-PLYP-D3(BJ)": 4.0}, "agreement": "They agree on its sign, and span 0.35 eV (9% of ωB97M-V's).", "of_which_eV": {"zero-point": -0.13, "spin–orbit": 0.01}}, {"dissociative ionisation": "e⁻ + TaF4(NiPr2) → TaF4 + NiPr2⁺ (rearranged) + 2 e⁻", "eV": {"ωB97M-V": 8.37, "PBE0-D3(BJ)": 8.34, "r²SCAN-D4": 8.39, "B2GP-PLYP-D3(BJ)": 8.58}, "agreement": "They agree on its sign, and span 0.24 eV (3% of ωB97M-V's).", "of_which_eV": {"zero-point": -0.04, "spin–orbit": 0.01}, "dissociation_energy_of_TaF4(NiPr2)⁺_into_these_in_ωB97M-V_eV": -0.05}, {"dissociative attachment": "e⁻ + TaF4(NiPr2) → TaF4 + NiPr2⁻", "eV": {"ωB97M-V": 3.04, "PBE0-D3(BJ)": 3.06, "r²SCAN-D4": 3.0, "B2GP-PLYP-D3(BJ)": 3.26}, "agreement": "They agree on its sign, and span 0.26 eV (9% of ωB97M-V's).", "of_which_eV": {"zero-point": -0.23, "spin–orbit": 0.01}, "dissociation_energy_of_TaF4(NiPr2)⁻_into_these_in_ωB97M-V_eV": 3.85}]}], "notes": ["Some or all of the channels that give an ion of TaF4 are missing here, and they may need much less than those given.", "In ωB97M-V the form found of TaF4(NiPr2)⁺ lies 0.05 eV above TaF4 and NiPr2⁺ (rearranged), so it's at best metastable, and a loose complex of those would be lower."]}, "structures": [{"species": "TaF4(NiPr2)", "spin": "singlet", "in_ωB97X-D3(BJ)": {"parts": [{"part": "Ta", "count": 1, "Hirshfeld_charge_e": 0.88}, {"part": "F", "count": 2, "distances_Å": {"Ta–F": 1.885}, "Hirshfeld_charge_e": -0.24}, {"part": "F", "count": 2, "distances_Å": {"Ta–F": 1.895}, "Hirshfeld_charge_e": -0.24}, {"part": "NiPr2", "count": 1, "distances_Å": {"Ta–N": 1.914}, "Hirshfeld_charge_e": 0.09}], "angles_degrees": {"F–Ta–F": [85, 86, 87, 88, 141, 159], "F–Ta–N": [100, 101, 108, 111]}, "zero_point_energy_eV": 5.601, "atoms_Å": "Ta 0.000 0.000 0.000; F -1.345 -1.078 0.763; F 1.641 0.817 0.443; F 0.946 -1.625 -0.233; F -0.828 1.462 0.885; C -1.925 -1.425 -2.406; C -0.828 -0.485 -2.906; C 0.356 -1.259 -3.488; N -0.394 0.425 -1.824; C -0.250 1.872 -2.129; C -1.617 2.520 -2.350; C 0.729 2.126 -3.274; H -2.301 -2.044 -3.235; H -1.542 -2.108 -1.631; H -2.767 -0.859 -1.981; H -1.261 0.151 -3.694; H 0.808 -1.904 -2.720; H 1.133 -0.580 -3.866; H 0.020 -1.896 -4.321; H 0.186 2.337 -1.227; H -2.120 2.104 -3.237; H -1.504 3.604 -2.508; H -2.262 2.363 -1.474; H 1.708 1.674 -3.061; H 0.353 1.722 -4.226; H 0.871 3.210 -3.406"}}, {"species": "TaF4(NiPr2)⁺", "spin": "doublet", "⟨S²⟩_in_ωB97M-V": 0.75, "starts_relaxed": {"by the learned potential": 32, "by DFT": 3}, "in_ωB97X-D3(BJ)": {"parts": [{"part": "Ta", "count": 1, "Hirshfeld_charge_e": 1.01, "Hirshfeld_spin": 0.01}, {"part": "F", "count": 2, "distances_Å": {"Ta–F": 1.866}, "Hirshfeld_charge_e": -0.19, "Hirshfeld_spin": 0.02}, {"part": "F", "count": 2, "distances_Å": {"Ta–F": 1.823}, "Hirshfeld_charge_e": -0.14, "Hirshfeld_spin": 0.0}, {"part": "NiPr2", "count": 1, "distances_Å": {"Ta–N": 2.162}, "Hirshfeld_charge_e": 0.64, "Hirshfeld_spin": 0.94}], "angles_degrees": {"F–Ta–F": [96, 109, 159], "F–Ta–N": [80, 125]}, "zero_point_energy_eV": 5.572, "atoms_Å": "Ta 0.000 0.000 0.000; F 0.323 -0.739 1.683; F -1.573 0.810 0.439; F 1.350 1.223 0.073; F -0.251 0.096 -1.847; C 2.574 -1.544 -0.891; C 1.451 -2.536 -1.183; C 1.197 -2.706 -2.695; N 0.234 -2.083 -0.532; C -0.833 -3.025 -0.239; C -2.140 -2.258 -0.059; C -0.465 -3.858 1.006; H 3.528 -1.923 -1.281; H 2.405 -0.579 -1.403; H 2.712 -1.384 0.192; H 1.692 -3.525 -0.757; H 2.122 -3.081 -3.156; H 0.398 -3.434 -2.895; H 0.934 -1.746 -3.160; H -0.903 -3.705 -1.105; H -2.982 -2.957 0.048; H -2.134 -1.658 0.869; H -2.369 -1.620 -0.930; H -1.276 -4.579 1.185; H -0.362 -3.215 1.891; H 0.466 -4.422 0.859"}}, {"species": "TaF4(NiPr2)⁻", "spin": "doublet", "⟨S²⟩_in_ωB97M-V": 0.75, "starts_relaxed": {"by the learned potential": 32, "by DFT": 3}, "in_ωB97X-D3(BJ)": {"parts": [{"part": "Ta", "count": 1, "Hirshfeld_charge_e": 0.63, "Hirshfeld_spin": 0.79}, {"part": "F", "count": 2, "distances_Å": {"Ta–F": 1.928}, "Hirshfeld_charge_e": -0.3, "Hirshfeld_spin": 0.01}, {"part": "F", "count": 2, "distances_Å": {"Ta–F": 2.006}, "Hirshfeld_charge_e": -0.33, "Hirshfeld_spin": 0.05}, {"part": "NiPr2", "count": 1, "distances_Å": {"Ta–N": 2.004}, "Hirshfeld_charge_e": -0.35, "Hirshfeld_spin": 0.09}], "angles_degrees": {"F–Ta–F": [87, 89, 141, 169], "F–Ta–N": [89, 102, 109, 110]}, "zero_point_energy_eV": 5.529, "atoms_Å": "Ta 0.000 0.000 0.000; F -1.554 -0.190 1.126; F 1.918 -0.189 0.054; F -0.084 -1.986 -0.268; F 0.190 1.902 0.624; C -2.128 -1.080 -2.576; C -0.901 -0.224 -2.908; C 0.295 -1.091 -3.318; N -0.558 0.686 -1.798; C -0.659 2.112 -2.138; C -2.092 2.535 -2.491; C 0.339 2.531 -3.227; H -2.414 -1.714 -3.435; H -1.914 -1.735 -1.718; H -2.984 -0.436 -2.316; H -1.166 0.391 -3.786; H 0.591 -1.748 -2.486; H 1.156 -0.455 -3.579; H 0.047 -1.722 -4.189; H -0.382 2.652 -1.224; H -2.456 2.053 -3.415; H -2.151 3.627 -2.644; H -2.776 2.264 -1.672; H 1.362 2.259 -2.920; H 0.131 2.044 -4.195; H 0.306 3.622 -3.390"}}], "run_times": ["ωB97X-D3(BJ) relaxations of a neutral species, with its vibrations, and its single points in four functionals and with spin–orbit coupling, and its ions at that structure, its Hartree–Fock orbitals and its dipole in small fields, in PySCF, 2 runs (25 to 26 atoms): 2,221 to 2,466 s each on 16 vCPUs (AMD EPYC).", "search over the ions' shapes, conformers and spins, with the learned potential OrbMol-v2, 3 runs (21 to 26 atoms): 199 to 314 s each on 4 vCPUs (AMD EPYC).", "ωB97X-D3(BJ) relaxations of a cation, with its vibrations, and its single points in four functionals and with spin–orbit coupling, in PySCF, 2 runs (25 to 26 atoms): 1,094 to 2,763 s each on 16 vCPUs (AMD EPYC).", "ωB97X-D3(BJ) relaxations of an anion, with its vibrations, and its single points in four functionals and with spin–orbit coupling, in PySCF, 2 runs (25 to 26 atoms): 1,941 to 4,065 s each on 16 vCPUs (AMD EPYC).", "search over shapes, conformers and spins, with the learned potential OrbMol-v2 (25 atoms): 104 s on 4 vCPUs (AMD EPYC).", "ωB97X-D3(BJ) relaxations of a neutral species, with its vibrations, and its single points in four functionals and with spin–orbit coupling, and its ions at that structure, its Hartree–Fock orbitals and its dipole in small fields, in PySCF (1 atoms): 14 s on 4 vCPUs (AMD EPYC).", "ωB97X-D3(BJ) relaxations of a cation, with its vibrations, and its single points in four functionals and with spin–orbit coupling, in PySCF (1 atoms): 10 s on 4 vCPUs (AMD EPYC).", "ωB97X-D3(BJ) relaxations of an anion, with its vibrations, and its single points in four functionals and with spin–orbit coupling, in PySCF (1 atoms): 13 s on 4 vCPUs (AMD EPYC).", "ωB97X-D3(BJ) relaxations of a neutral species, with its vibrations, and its single points in four functionals and with spin–orbit coupling, in PySCF (5 atoms): 269 s on 4 vCPUs (AMD EPYC).", "ωB97X-D3(BJ) relaxations of a neutral species, with its vibrations, and its single points in four functionals and with spin–orbit coupling, and its ions at that structure, its Hartree–Fock orbitals and its dipole in small fields, in PySCF (21 atoms): 1,342 s on 8 vCPUs (AMD EPYC).", "ωB97X-D3(BJ) relaxations of a cation, with its vibrations, and its single points in four functionals and with spin–orbit coupling, in PySCF (21 atoms): 975 s on 8 vCPUs (Intel Xeon).", "ωB97X-D3(BJ) relaxations of an anion, with its vibrations, and its single points in four functionals and with spin–orbit coupling, in PySCF (21 atoms): 511 s on 8 vCPUs (AMD EPYC)."]}